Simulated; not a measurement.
{"formula": "ScTiAu4", "space_group": "P4/mmm", "property": "relaxed structure and formation energy", "method": {"name": "r²SCAN", "program": "our DFT code", "known_error": "On alloys and other crystals with few anions or none in our tests, it missed measured formation enthalpies by 0.05 eV per atom and volumes by 1.5% on average. Its competing phases and elements may have used any of our builds. Put on one zero, their energies agreed within 0.13 meV per atom in nine of ten, but about one magnetic run in fifty ended in another state."}, "notes": ["A learned potential took the relaxation's first steps, and DFT finished it. No distortion of lower symmetry was looked for, except any that an order of spins or orbitals brings, so the crystal may be unstable against one.", "The values with spin–orbit coupling rest on a further run, with no atom moved and the spins started along c. All the others leave it out. In our tests on six compounds, our DFT code and VASP differed by 0.01 eV per atom on average in the coupling's effect on the formation energy.", "The hull is built from a list of measured and predicted phases of these elements, in the same method. Most of those were relaxed by a learned potential and then loosely by DFT, which in a few left the potential's cell as it was.", "In our tests the cohesive energies of 22 transition metals missed by 0.4 eV per atom on average, and a compound carries its elements' errors in proportion.", "The states at the Fermi level are averaged over about 0.1 eV.", "A label such as Au1 counts that element's sites, in the structure's order.", "The formation energy is relative to hcp Sc (ferromagnetic in r²SCAN, unlike the real metal; the moments lower that metal by about 40 meV per Sc atom), ω-Ti (lower in r²SCAN than its usual form) and fcc Au.", "Our list of phases has no other structure of this formula, so none was compared.", "r²SCAN can give a metal moments that are too large, or that the real one lacks, and can choose the wrong order."], "caution": "Some of these results are doubtful; see the notes after them.", "values": {"formation_energy_eV_per_atom": -0.675, "energy_above_hull_meV_per_atom": 6, "cohesive_energy_eV_per_atom": 4.41, "band_gap_eV": 0.0, "states_at_fermi_level_per_eV_per_atom": 0.34, "unenhanced_sommerfeld_coefficient_mJ_per_K2_per_mol_of_atoms": 0.81, "density_g_per_cm3": 13.89, "volume_Å3_per_atom": 17.55, "magnetic_order": "antiferromagnetic", "kind_of_order_is_decided_in_this_method": false, "net_moment_μB_per_formula_unit": 0.0, "formation_energy_with_spin_orbit_eV_per_atom": -0.702, "band_gap_with_spin_orbit_eV": 0.0, "states_at_fermi_level_with_spin_orbit_per_eV_per_atom": 0.39, "dimensions_of_bonding": 3, "is_polar": false, "nearest_neighbours_Å": {"Au–Au": 2.79, "Ti–Au": 2.83, "Sc–Au": 2.86}, "neighbours": {"Sc": "10 Au (8 at 2.86 and 2 at 2.94 Å) and 4 Sc at 3.48 Å", "Ti": "10 Au (8 at 2.83 and 2 at 2.88 Å) and 4 Ti at 3.48 Å", "Au1": "5 Au (1 at 2.79 and 4 at 2.88 Å), 4 Ti at 2.83 Å and 1 Sc at 2.94 Å", "Au2": "4 Sc at 2.86 Å, 5 Au (4 at 2.88 and 1 at 2.91 Å) and 1 Ti at 2.88 Å"}, "lowest_mixture_of_other_formulas": [{"formula": "ScAu2", "space_group": "I4/mmm", "share_of_atoms": 0.5, "formation_energy_eV_per_atom": -0.874, "structure_is_from": "the Materials Project"}, {"formula": "TiAu2", "space_group": "Cmcm", "share_of_atoms": 0.5, "formation_energy_eV_per_atom": -0.489, "structure_is_from": "our own calculations"}], "energy_above_that_mixture_meV_per_atom": 6}, "structure": {"cell": {"a": 3.484, "c": 8.674}, "sites": [["Sc", "1a", 0, 0, 0], ["Ti", "1d", 0.5, 0.5, 0.5], ["Au", "2g", 0, 0, 0.3393], ["Au", "2h", 0.5, 0.5, 0.1678]], "relaxed_in": "r²SCAN", "before_relaxation": {"source": "a calculated one from the Alexandria database", "space_group": "P4/mmm", "cell": {"a": 3.511, "c": 8.748}, "sites": [["Sc", "1a", 0, 0, 0], ["Ti", "1d", 0.5, 0.5, 0.5], ["Au", "2g", 0, 0, 0.34], ["Au", "2h", 0.5, 0.5, 0.1678]]}}, "notes_on_the_results": {"notes": ["The magnetic order is undecided, since the lowest states are too close to rank with confidence."]}, "run_times": {"relaxation_and_ground_state": ["The learned potential PET-MAD, first guess at the structure, which DFT may not use (6 atoms): 11 s on 4 vCPUs (AMD EPYC).", "Our DFT code, r²SCAN single point, 8 runs: from 7 s (6 atoms, 100 k-points, spin-polarised) to 47 s (12 atoms, 192 k-points, spin-polarised, light settings) on 4 vCPUs (AMD EPYC), summing to 2.6 min.", "Our DFT code, r²SCAN single point, 4 runs (spin-polarised): from 12 s (12 atoms, 256 k-points, light settings) to 38 s (24 atoms, 128 k-points, light settings) on 16 vCPUs (AMD EPYC), summing to 93 s.", "Our DFT code, r²SCAN relaxation (6 atoms, 384 k-points, spin-polarised, 5 steps): 12 s on 16 vCPUs (AMD EPYC).", "Our DFT code, r²SCAN single point, 2 runs (12 atoms, spin-polarised, light settings): 51 s (192 k-points) and 54 s (243 k-points) on 4 vCPUs (AMD EPYC).", "Our DFT code, r²SCAN single point with band energies (12 atoms, 392 k-points, bands at 130 k-points, spin-polarised): 24 s on 16 vCPUs (AMD EPYC).", "Our DFT code, r²SCAN single point with density of states (12 atoms, 98 k-points, 784-point k-mesh for the density of states, spin-polarised): 18 s on 16 vCPUs (AMD EPYC).", "Our DFT code, r²SCAN+SOC single point with density of states (12 atoms, 98 k-points, 784-point k-mesh for the density of states): 41 s on 16 vCPUs (AMD EPYC).", "Together these used 68 vCPU-minutes."]}}